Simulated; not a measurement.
{"formula": "Ti8AlC4", "space_group": "I4/m", "property": "dilute substitutional solute", "of": {"solute": "Fe"}, "method": {"name": "r²SCAN supercell, relaxed in a fixed cell and corrected for its strain", "program": "dft", "known_error": "In pure non-magnetic metals, plain r²SCAN missed 22 measured heats of solution by 0.13 eV on average and up to 0.5, 32 changes of volume by 0.6 Å³ and up to 3.8, with transition metals' the worst, and 18 bindings with a vacancy by 0.07 eV and up to 0.2, and all three heats at saturation were 0.3 to 0.7 eV too high; no compound was checked."}, "notes": ["One atom of Fe took the place of one of Al or Ti or C in a supercell of 65 atoms that repeats every 10.6 Å, and the atoms were relaxed in the fixed cell. Each of four unlike sites was calculated.", "An element's sites are numbered in the order in which the structure lists them."], "caution": "Some of these results are doubtful; see the notes after them.", "values": {"replaces": "Al", "heat_of_solution_from_its_element_eV": 0.82, "chemical_potential_of_the_replaced_atom_for_that_heat_from_its_element_eV": -0.95, "heat_of_solution_at_saturation_eV": 1.19, "change_of_volume_Å3_per_solute_atom": -2.7, "solute_moment_μB": 3.1}, "structure": {"cell": {"a": 10.59, "c": 3.114}, "sites": [["Ti", "8h", 0.0417, 0.3416, 0], ["Ti", "8h", 0.3113, 0.3517, 0], ["Al", "2a", 0, 0, 0], ["C", "8h", 0.1548, 0.6764, 0]], "relaxed_in": "r²SCAN", "starting_structure": "a calculated one from the Alexandria database"}, "ground_state": {"method": "r²SCAN", "program": "dft", "energy_above_hull_meV_per_atom": 34, "magnetic_order": "none"}, "notes_on_the_results": {"notes": ["Those differ slightly, which adds to the error of any difference between the runs, and can by itself fail a check.", "Its heat of solution on Al is 0.82 eV, counted from ferromagnetic bcc Fe (space group Im-3m). By these energies the host lies above a mixture of other phases, and so can't grow in equilibrium. The conditions that those would set stand in for its growth, with a chemical potential, counted from the element at 0 K, of −0.95 eV for Al. The heat would be 1.33 eV on Ti1, 1.90 eV on C and 1.99 eV on Ti2. At saturation the heat on Al is 1.19 eV, with chemical potentials, counted from the elements at 0 K, of −0.38 eV for Fe and −0.95 eV for Al, in equilibrium with solid Ti₃Al from the Materials Project, solid Ti₃C₂ from Alexandria, solid Ti₃AlC from the Materials Project and solid TiFe from the Materials Project. That heat depends on how stable solid Ti₃C₂ really is, for which only a predicted structure was used. The higher the heat at saturation, the less dissolves. The host lies 34 meV per atom above its competing phases of other formulas, and is taken as level with them for the chemical potentials, which is a convention: setting them by the host and some of those phases could move a heat by many times that much. r²SCAN puts the magnetic metal Fe too low in energy beside many of its compounds, so a heat that is counted from it may be some tenths of an eV too high, above all where the solute loses its moment.", "With the Fe on Al, relaxing moves the nearest atoms: 8 Ti by 0.03 Å inwards; 2 Al by 0.05 Å inwards. The Fe stays on the site, and as nearest neighbours has 8 Ti at 2.95 Å and 2 Al at 3.06 Å. By the cell's stress and the host's bulk modulus, each atom of Fe would shrink the crystal by 2.7 Å³, or 20% of a mean atom's volume. The Fe has a moment of 3.06 μB. A real solute's may fluctuate or be screened, which this calculation can't show, and its size and heat depend on it. The cell has a net moment of 1.01 μB, along the solute's.", "On Ti1 the Fe would change the volume by −5.5 Å³, has a moment of 2.35 μB, and has 3 C at 2.00 to 2.05 Å. On C it would change the volume by +2.3 Å³, ends 0.82 Å off the site, has next to no moment, and has 5 Ti at 2.11 to 2.51 Å and 2 C at 2.19 Å. On Ti2 it would change the volume by −3.6 Å³, has a moment of 2.46 μB, and has 3 C at 2.00 to 2.04 Å.", "No site between the atoms was calculated. Each cell was relaxed again after the Fe had been pushed 0.3 Å off its place, so that no symmetry could hold it. That gained no more than 0.02 eV. A lower form may still have been missed. Zero-point motion and the entropy of vibrations are left out."]}, "run_times": {"this_property": ["Choice of a supercell: 2 s on 16 vCPUs (AMD EPYC).", "r²SCAN single point, 12 runs: from 22 s (65 atoms, 16 k-points, spin-polarised) to 35 min (65 atoms, 200 k-points, spin-polarised) on 16 vCPUs, summing to 78 min.", "r²SCAN relaxation in a fixed cell, 17 runs (65 atoms, 16 k-points): from 19 s (5 steps) to 5.5 min (spin-polarised, 6 steps) on 16 vCPUs, summing to 33 min.", "r²SCAN relaxation in a fixed cell (65 atoms, 16 k-points, spin-polarised, 4 steps): 2.6 min on 16 vCPUs (AMD EPYC).", "r²SCAN single point (65 atoms, 200 k-points, spin-polarised): 14 min on 16 vCPUs (Intel Xeon).", "Together these used 34 vCPU-hours.", "Its runs, timed or not, include those on the perfect crystal, but not any shared ones behind its elements' energies and its competing phases."]}}